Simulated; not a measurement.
{"formula": "Y4Ag3Sn", "space_group": "I4/mmm", "property": "orbital make-up of the electronic states", "method": {"name": "r²SCAN, with Löwdin's projections of the states", "program": "our DFT code", "known_error": "In our tests on 61 crystals, our DFT code and VASP agreed within 0.05 eV on a centre and 1 point on a share nine times in ten, but another choice of orbitals often changes a share by 10 to 60% of itself, and typically moves a centre by 0.1 eV, or by 0.3 for an early metal's d and 0.7 for a metal's p."}, "notes": ["Our DFT code projects the states on free atoms' orbitals, made orthogonal by Löwdin's method, and our own script averages over energy, so counts and shares are approximate.", "A shell's centre is the mean energy of the middle 80% of its filled states, over all its element's atoms, and its marks are the means around their 10% and 90% points. Its count includes its share of the bonds, so a formally empty shell has one too.", "Energies are from the Fermi level, and states are counted down to −12 eV, or −17 for Y 4d, Sn 5s and Sn 5p. A shell may have gaps between its marks, so its centre is a mean and needn't be a level. Weight in a distant band can pull a mark far out, and the centre too.", "Densities of states are of both spins, and are converged to about 5%, except beside narrow peaks and in dips. Those at the Fermi level are averaged over about 0.1 eV, so beside a steep edge they take in its tail.", "The rest of the states lies in shells that aren't named, such as most elements' outer s, or in no orbital, as between the atoms. Most metals' empty p shells aren't projected on, so their neighbours' counts and shares take in part of that weight.", "The d shell of Y is wide enough to take in part of the neighbours' states, so its weight in the filled states and at the Fermi level can be too high.", "These states are calculated without spin–orbit coupling, which would split Sn 5p."], "structure": {"cell": {"a": 5.161, "c": 14.801}, "sites": [["Y", "8g", 0, 0.5, 0.1291], ["Ag", "2a", 0, 0, 0], ["Ag", "4e", 0, 0, 0.2443], ["Sn", "2b", 0, 0, 0.5]], "relaxed_in": "r²SCAN", "starting_structure": "a calculated one from the Alexandria database"}, "values": {"filled_shells": {"Y 4d": {"electrons_per_atom": 2.1, "centre_eV": -2.05, "lower_mark_eV": -5.4, "upper_mark_eV": -0.3}, "Ag 4d": {"electrons_per_atom": 9.7, "centre_eV": -5.2, "lower_mark_eV": -5.5, "upper_mark_eV": -4.7}, "Sn 5s": {"electrons_per_atom": 1.4, "centre_eV": -7.8, "lower_mark_eV": -8.3, "upper_mark_eV": -4.9}, "Sn 5p": {"electrons_per_atom": 3.3, "centre_eV": -2.38, "lower_mark_eV": -4.6, "upper_mark_eV": -0.8}}, "states_at_the_fermi_level_per_eV_per_atom": 0.6, "mean_states_per_eV_per_atom_in_ranges_from_the_fermi_level": {"−1.5 to 0 eV": 0.52, "−0.3 to 0 eV": 0.53, "0 to 0.3 eV": 0.85, "0 to 1.5 eV": 0.87}, "shares_at_the_fermi_level_percent": {"Y 4d": 70, "Sn 5p": 4, "Ag 4d": 4, "the rest": 22}, "states_at_the_fermi_level_per_eV_per_atom_of_its_element": {"Y 4d": 0.83, "Ag 4d": 0.059, "Sn 5s": 0.02, "Sn 5p": 0.21}}, "ground_state": {"method": "r²SCAN", "program": "our DFT code", "energy_above_hull_meV_per_atom": 47, "magnetic_order": "none"}, "notes_on_the_results": {"notes": ["Within 1.5 eV of the Fermi level the density of states, per eV and atom and averaged over about 0.1 eV, is highest (1.34) at +0.40 eV. It stays above half of that from +0.08 to +0.58 eV. Within 1.5 eV of the Fermi level it is lowest (0.25) at +0.70 eV."]}, "run_times": {"this_property": ["Our DFT code, r²SCAN single point with density of states (8 atoms, 7×7×7 k-mesh, 14×14×14 k-mesh for the density of states): 18 s on 16 vCPUs (AMD EPYC)."]}}